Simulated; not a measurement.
{"formula": "TlCdGaF6", "space_group": "Imma", "property": "orbital make-up of the electronic states", "method": {"name": "r²SCAN, with Löwdin's projections of the states", "program": "our DFT code", "known_error": "In our tests on 61 crystals, our DFT code and VASP agreed within 0.05 eV on a centre and 1 point on a share nine times in ten, but another choice of orbitals often changes a share by 10 to 60% of itself, and typically moves a centre by 0.1 eV, or by 0.3 for an early metal's d and 0.7 for a metal's p."}, "notes": ["Our DFT code projects the states on free atoms' orbitals, made orthogonal by Löwdin's method, and our own script averages over energy, so counts and shares are approximate.", "A shell's centre is the mean energy of the middle 80% of its filled states, over all its element's atoms, and its marks are the means around their 10% and 90% points. Its count includes its share of the bonds, so a formally empty shell has one too.", "What a shell has below the lowest energy that is counted, as in the 2s bands of N, O and F, is left out, so its count can be short.", "In our tests against measurement (in arXiv:1505.05245 and arXiv:2007.11150), r²SCAN put the d states of Zn and Cd 1.6 to 3.2 eV too high.", "Energies are from the valence-band top, and states are counted down to −12 eV, or −17 for Tl 6s, Cd 4d and Ga 4s. A shell may have gaps between its marks, so its centre is a mean and needn't be a level. Weight in a distant band can pull a mark far out, and the centre too.", "The shares of the highest filled and the lowest empty state are means over any states that are degenerate with them. Those within 0.3 eV can differ, since a flatter band nearby can outweigh that state.", "These states are calculated without spin–orbit coupling, which would split Tl 6p.", "The remaining notes are on the crystal's structure and ground state.", "Without spin–orbit coupling, the gap in r²SCAN of a halide of Tl or Pb is typically about 10% too narrow."], "caution": "Some of these results are doubtful; see the notes after them.", "values": {"filled_shells": {"Tl 6s": {"electrons_per_atom": 1.9, "centre_eV": -1.28, "lower_mark_eV": -3.4, "upper_mark_eV": -0.1}, "Tl 6p": {"electrons_per_atom": 0.3, "centre_eV": -2.36, "lower_mark_eV": -3.9, "upper_mark_eV": -1.3}, "Cd 4d": {"electrons_per_atom": 10.0, "centre_eV": -5.4, "lower_mark_eV": -5.9, "upper_mark_eV": -3.3}, "Ga 4s": {"electrons_per_atom": 0.4, "centre_eV": -6.06, "lower_mark_eV": -6.8, "upper_mark_eV": -3.4}, "Ga 4p": {"electrons_per_atom": 0.6, "centre_eV": -3.9, "lower_mark_eV": -6.0, "upper_mark_eV": -2.2}, "F 2p": {"electrons_per_atom": 5.6, "centre_eV": -2.37, "lower_mark_eV": -4.8, "upper_mark_eV": -1.1}}, "shares_within_0.3_eV_of_the_valence_band_top_percent": {"Tl 6s": 54, "F 2p": 43, "Cd 4d": 1, "the rest": 1}, "shares_within_0.3_eV_of_the_conduction_band_bottom_percent": {"Tl 6p": 32, "F 2p": 11, "Ga 4s": 4, "Ga 4p": 3, "Tl 6s": 2, "the rest": 49}, "shares_of_the_highest_filled_state_percent": {"Tl 6s": 51, "F 2p": 46, "Cd 4d": 2, "the rest": 1}, "shares_of_the_lowest_empty_state_percent": {"Tl 6p": 37, "F 2p": 9, "Ga 4p": 3, "Ga 4s": 3, "Tl 6s": 1, "the rest": 45}}, "structure": {"cell": {"a": 7.425, "b": 7.407, "c": 10.043}, "sites": [["Tl", "4e", 0, 0.25, 0.6497], ["Cd", "4c", 0.25, 0.25, 0.25], ["Ga", "4a", 0, 0, 0], ["F", "4e", 0, 0.25, 0.0381], ["F", "4e", 0, 0.25, 0.3581], ["F", "16j", 0.1779, 0.0168, 0.8684]], "relaxed_in": "r²SCAN", "starting_structure": "a calculated one from the Alexandria database"}, "ground_state": {"method": "r²SCAN", "program": "our DFT code", "energy_above_hull_meV_per_atom": 27, "magnetic_order": "none"}, "notes_on_the_results": {"notes": ["The rest of the states lies in shells that aren't named, such as most elements' outer s, or in no orbital, as between the atoms. At the conduction-band bottom it is so large that the named shells are a poor description. Most metals' empty p shells aren't projected on, so their neighbours' counts and shares take in part of that weight."]}, "run_times": {"this_property": ["Our DFT code, r²SCAN single point with density of states (18 atoms, 5×5×5 k-mesh, 11×11×11 k-mesh for the density of states): 36 s on 16 vCPUs (Intel Xeon)."]}}